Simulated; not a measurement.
{"material": "amorphous SiO₂/largely crystalline HfO₂ with an oxide layer of 50% Dy and 50% In, at 3.6×10¹⁴ cations/cm²", "family": "thinner and thicker dipole layers between amorphous silica and largely crystalline hafnia", "design": {"dopant": "Dy", "codopant": "In", "share": 50, "cations": 4}, "added_cations_1e14_per_cm2": {"Dy": 1.81, "In": 1.81}, "method": "Learned potentials made this structure. NEP89 quenched the two films, and PET-MAD relaxed them, and then, with every mass set to 25 u, melted the middle of the stack at 5000 K, held it at 3200 K for 4.5 ps, cooled it to 1400 K in 9 ps and then to 100 K, and relaxed it. r²SCAN in our DFT code at 500 eV (PAW, Γ point, dipole correction) then relaxed it for up to 12 steps, towards 0.12 eV/Å. Atoms tagged 0 stayed where the potentials put them, and those tagged 2 moved as one body. The undoped stacks' and crystalline oxides' values were calculated beforehand in our DFT code, with the same PAW files. A threshold shift is the vacuum step of a blank, which is the same stack with a layer of HfO₂, less this stack's. The learned potential is poor for open 4f shells, so it melted Y in place of Dy, and only the DFT relaxation tells the two apart. There Dy is trivalent, with its 4f electrons held in the core, so their levels are left out of the gap. The blank's layer has as many cations as this one. What HSE06 adds to the blank is taken from a blank with eight. No cell was tested for whether bonds still join the silica to the hafnia.", "check_against_measurements": "At this dose the method failed its check. With La, Al and Y, mean shifts from the blank were 0.165 V off, where predicting no shift gives 0.166, though the three came out in the measured order. From the stack with no layer, which wasn't the check's zero, they were 0.05 V off. The measured values were interpolated or scaled from other doses, and the other elements and quantities are unchecked at this one. Measured with Dy alone, in other stacks: about −0.25 V from a 1 nm cap, of which an unknown share reached the interface (Van Elshocht et al., Journal of Vacuum Science and Technology B 27, 209, 2009). No measured shift was compared for In.", "limits": "There is no silicon channel, gate metal or fixed charge, and the layer was put at the interface by hand. The potentials have no explicit long-range electrostatics. PET-MAD's energies favour large dipoles more than r²SCAN's do, so it probably exaggerates differences between layers. The slab's free faces can set its gap. The melt's height is fixed by an assumed volume for each oxide, which the added thickness mostly repeats.", "note": "This is one small glass. Its step scatters from glass to glass by 0.6 to 1.2 V, depending on the layer, so only the mean of many is a prediction. A state's shares are as our DFT code divides it among the atoms, and another division would give other shares.", "caution": "Some of these results are doubtful; see the notes after them.", "zero_of_the_shifts": "The blank only adds HfO₂ to HfO₂, which should shift nothing, yet its vacuum step lies 0.21 ± 0.05 V from that of the stack with no layer, for an unknown cause. So the zero of these shifts is unsure by about that much, and those from the blank were mostly more negative than the measured ones. This layer's mean shift is negative from the blank and positive from the stack with no layer, so the calculation doesn't show which way it moves a threshold.", "threshold_shift_of_all_cells_V": {"mean": -0.118, "standard_error": 0.064, "cells": 128, "mean_from_the_stack_with_no_layer": 0.095}, "r2SCAN": {"vacuum_step_hafnia_less_silica_eV": -0.653, "slab_gap_eV": 3.478, "highest_filled_state_shares": {"O": 0.96, "Si": 0.0, "Hf": 0.04, "In": 0.0, "Dy": 0.0}, "lowest_empty_state_shares": {"O": 0.53, "Si": 0.03, "Hf": 0.08, "In": 0.35, "Dy": 0.01}, "threshold_shift_V": -0.619, "largest_force_left_eV_per_angstrom": 0.046, "dopants": {"Dy": {"effective_coordination_number": 5.25, "oxygen_bond_angstrom": 2.269, "share_of_its_oxygens_on_Si": 0.27, "share_of_its_oxygens_on_Hf": 0.91}, "In": {"effective_coordination_number": 3.92, "oxygen_bond_angstrom": 2.065, "share_of_its_oxygens_on_Si": 0.5, "share_of_its_oxygens_on_Hf": 0.75}}, "Si_O_Si_bridges": 43, "oxygens_on_one_Si": 10, "O_O_bonds": 0}, "structure_from_the_learned_potentials": {"cell_angstrom": [10.5, 10.5, 28.0], "elements": "O Si O O O Si Si Si Si O O Si O O O O Si O O O O O O Si O Si O O O O O Si O O O O Si O O Si O O Si O Si Si O O O Si Si Si Si O Si Si O Si O O O Si Si O O O O O O O O O O Hf O O O Hf Hf Hf O O O Hf O O O O Hf Hf Hf Hf O Hf Hf O O O O O Hf Hf O O O Hf Hf Hf O O O O O O O Hf O O O O O O O Hf O O Hf Hf Hf O O Hf O O O O Hf O O O O O O Hf In O O In Dy O O O Dy O", "tags": "1001110111111100000110001101011101111010101110000101000111010000011100012222111221212111111121221122212122212222111211122112121221112211221122121111111111", "positions_angstrom": [[2.648, 9.263, 16.724], [4.524, 10.298, 5.899], [1.972, 4.996, 6.445], [3.085, 0.029, 9.664], [2.27, 2.684, 10.074], [5.102, 3.496, 12.457], [3.104, 3.962, 7.015], [9.379, 6.898, 12.285], [4.832, 8.625, 11.455], [1.092, 8.794, 10.104], [7.771, 6.681, 12.59], [2.161, 9.798, 10.777], [8.137, 2.94, 14.22], [7.571, 2.748, 10.163], [4.598, 0.019, 7.537], [3.506, 0.895, 5.236], [0.924, 6.164, 6.91], [7.426, 4.479, 6.292], [9.435, 8.549, 8.609], [3.278, 0.622, 14.493], [5.639, 9.455, 12.55], [1.912, 10.171, 6.841], [0.801, 6.593, 8.48], [9.848, 1.529, 6.243], [7.126, 5.444, 10.457], [6.509, 6.03, 11.814], [3.828, 8.836, 5.675], [8.693, 1.478, 12.085], [4.62, 3.964, 6.348], [10.208, 5.469, 12.456], [2.167, 5.095, 11.033], [0.055, 7.721, 9.457], [3.237, 8.404, 8.194], [6.096, 4.753, 12.726], [7.491, 0.414, 14.109], [0.622, 7.931, 17.988], [2.071, 7.824, 17.245], [7.57, 10.186, 7.492], [10.239, 2.183, 10.137], [2.565, 8.672, 6.719], [9.664, 8.138, 13.282], [9.697, 3.078, 6.65], [8.748, 1.684, 10.492], [1.596, 6.974, 15.91], [1.197, 4.754, 12.318], [2.15, 1.126, 6.119], [9.974, 0.565, 7.556], [9.91, 5.659, 6.526], [6.497, 2.114, 6.879], [3.102, 4.076, 10.074], [7.138, 0.727, 6.309], [7.611, 1.802, 13.218], [8.919, 4.444, 6.998], [8.658, 4.427, 8.617], [4.135, 9.626, 8.822], [7.343, 4.204, 9.487], [5.202, 9.066, 9.902], [1.098, 2.092, 11.015], [6.092, 4.233, 8.494], [3.206, 8.886, 11.666], [2.488, 2.455, 7.015], [8.942, 10.105, 8.375], [6.124, 3.7, 6.951], [1.508, 7.546, 6.236], [8.492, 1.073, 5.464], [5.281, 7.052, 11.567], [8.556, 0.246, 9.805], [9.711, 7.148, 10.713], [3.309, 4.565, 8.48], [6.03, 0.002, 5.363], [0.724, 1.404, 5.386], [4.474, 3.763, 10.944], [3.622, 2.747, 20.946], [5.372, 3.864, 21.227], [0.125, 5.274, 20.746], [5.365, 5.235, 22.696], [1.848, 3.793, 19.025], [7.351, 2.228, 16.18], [3.405, 4.951, 18.502], [7.125, 1.281, 22.337], [7.122, 0.024, 20.755], [8.908, 5.911, 15.256], [1.871, 10.485, 22.709], [3.622, 2.639, 15.497], [7.119, 7.998, 20.938], [1.922, 9.548, 19.238], [10.48, 10.426, 14.838], [4.975, 6.418, 14.61], [9.989, 6.556, 16.837], [7.448, 0.719, 18.832], [0.063, 10.001, 18.656], [1.636, 0.498, 15.707], [3.61, 5.275, 20.746], [6.721, 6.204, 15.426], [8.876, 3.863, 21.23], [8.869, 5.238, 22.697], [5.833, 9.53, 18.704], [9.347, 2.585, 16.51], [8.877, 10.485, 22.707], [5.372, 10.486, 22.71], [5.37, 9.116, 21.237], [7.361, 8.393, 17.549], [3.619, 0.023, 20.753], [9.323, 1.297, 18.953], [0.124, 2.748, 20.948], [3.616, 6.526, 22.331], [1.872, 3.865, 21.234], [10.429, 2.977, 18.192], [0.124, 0.026, 20.749], [0.118, 8.0, 20.941], [5.376, 2.428, 22.757], [1.864, 7.678, 22.761], [0.226, 4.683, 16.971], [7.519, 0.175, 16.9], [6.946, 4.339, 16.404], [3.623, 1.278, 22.337], [8.458, 6.569, 18.108], [3.111, 6.876, 18.058], [8.648, 9.269, 19.067], [1.875, 2.428, 22.764], [5.37, 7.676, 22.759], [0.88, 3.134, 12.271], [6.09, 2.129, 12.586], [7.117, 6.528, 22.326], [5.252, 4.382, 19.049], [7.115, 5.274, 20.742], [7.125, 4.852, 18.374], [8.87, 9.116, 21.233], [0.124, 1.277, 22.337], [0.824, 0.956, 17.542], [8.869, 3.965, 19.058], [8.856, 9.323, 14.699], [7.126, 2.749, 20.943], [8.866, 7.678, 22.758], [7.085, 8.238, 15.462], [6.188, 6.646, 17.339], [1.868, 9.116, 21.234], [3.618, 7.999, 20.947], [1.696, 5.036, 13.817], [5.557, 1.86, 15.317], [1.869, 5.236, 22.708], [8.873, 2.428, 22.764], [3.531, 4.428, 16.518], [0.118, 6.53, 22.331], [3.119, 5.878, 14.997], [3.432, 1.468, 17.089], [9.269, 8.603, 16.518], [5.211, 0.223, 14.019], [3.737, 10.38, 18.406], [6.807, 2.449, 18.117], [1.557, 2.484, 15.298], [3.995, 3.425, 13.594], [10.188, 3.857, 14.936], [1.416, 0.565, 11.505]]}, "structure_after_r2SCAN": {"cell_angstrom": [10.5, 10.5, 28.0], "elements": "O Si O O O Si Si Si Si O O Si O O O O Si O O O O O O Si O Si O O O O O Si O O O O Si O O Si O O Si O Si Si O O O Si Si Si Si O Si Si O Si O O O Si Si O O O O O O O O O O Hf O O O Hf Hf Hf O O O Hf O O O O Hf Hf Hf Hf O Hf Hf O O O O O Hf Hf O O O Hf Hf Hf O O O O O O O Hf O O O O O O O Hf O O Hf Hf Hf O O Hf O O O O Hf O O O O O O Hf In O O In Dy O O O Dy O", "tags": "1001110111111100000110001101011101111010101110000101000111010000011100012222111221212111111121221122212122212222111211122112121221112211221122121111111111", "positions_angstrom": [[2.814, 9.241, 16.634], [4.524, 10.298, 5.899], [1.972, 4.996, 6.445], [3.089, 0.032, 9.656], [2.295, 2.675, 10.058], [5.162, 3.471, 12.413], [3.104, 3.962, 7.015], [9.416, 6.886, 12.286], [4.86, 8.62, 11.431], [1.102, 8.793, 10.094], [7.806, 6.668, 12.586], [2.17, 9.797, 10.772], [8.241, 2.943, 14.16], [7.593, 2.777, 10.178], [4.598, 0.019, 7.537], [3.506, 0.895, 5.236], [0.924, 6.164, 6.91], [7.426, 4.479, 6.292], [9.435, 8.549, 8.609], [3.4, 0.608, 14.411], [5.696, 9.456, 12.491], [1.912, 10.171, 6.841], [0.801, 6.593, 8.48], [9.848, 1.529, 6.243], [7.143, 5.498, 10.417], [6.537, 6.038, 11.801], [3.828, 8.836, 5.675], [8.76, 1.469, 12.052], [4.62, 3.964, 6.348], [10.256, 5.464, 12.429], [2.215, 5.086, 11.013], [0.059, 7.724, 9.458], [3.237, 8.404, 8.194], [6.168, 4.718, 12.654], [7.576, 0.416, 14.066], [0.788, 7.926, 17.889], [2.241, 7.804, 17.161], [7.57, 10.186, 7.492], [10.262, 2.204, 10.094], [2.565, 8.672, 6.719], [9.724, 8.127, 13.264], [9.697, 3.078, 6.65], [8.776, 1.706, 10.469], [1.766, 6.943, 15.835], [1.242, 4.753, 12.292], [2.15, 1.126, 6.119], [9.974, 0.565, 7.556], [9.91, 5.659, 6.526], [6.497, 2.114, 6.879], [3.134, 4.059, 10.066], [7.138, 0.727, 6.309], [7.68, 1.808, 13.179], [8.919, 4.444, 6.998], [8.658, 4.427, 8.617], [4.135, 9.626, 8.822], [7.344, 4.224, 9.49], [5.216, 9.055, 9.874], [1.111, 2.095, 10.991], [6.092, 4.233, 8.494], [3.23, 8.884, 11.64], [2.488, 2.455, 7.015], [8.942, 10.105, 8.375], [6.124, 3.7, 6.951], [1.508, 7.546, 6.236], [8.492, 1.073, 5.464], [5.295, 7.044, 11.558], [8.562, 0.267, 9.791], [9.721, 7.147, 10.709], [3.309, 4.565, 8.48], [6.03, 0.002, 5.363], [0.724, 1.404, 5.386], [4.516, 3.728, 10.905], [3.82, 2.703, 20.869], [5.57, 3.82, 21.15], [0.324, 5.23, 20.668], [5.564, 5.191, 22.619], [2.05, 3.772, 18.947], [7.508, 2.209, 16.126], [3.599, 4.945, 18.458], [7.323, 1.237, 22.26], [7.321, -0.02, 20.678], [9.071, 5.87, 15.183], [2.069, 10.441, 22.632], [3.764, 2.627, 15.477], [7.318, 7.954, 20.861], [2.111, 9.498, 19.157], [10.592, 10.414, 14.799], [5.141, 6.335, 14.572], [10.167, 6.522, 16.749], [7.642, 0.69, 18.764], [0.249, 9.972, 18.597], [1.778, 0.475, 15.635], [3.809, 5.231, 20.668], [6.89, 6.171, 15.39], [9.074, 3.819, 21.153], [9.067, 5.194, 22.62], [6.034, 9.489, 18.633], [9.505, 2.548, 16.44], [9.076, 10.441, 22.63], [5.571, 10.442, 22.633], [5.568, 9.072, 21.16], [7.532, 8.336, 17.516], [3.817, -0.021, 20.676], [9.508, 1.261, 18.898], [0.323, 2.704, 20.871], [3.814, 6.482, 22.254], [2.071, 3.821, 21.157], [10.617, 2.944, 18.108], [0.322, -0.019, 20.672], [0.317, 7.955, 20.864], [5.574, 2.384, 22.68], [2.063, 7.634, 22.683], [0.393, 4.645, 16.88], [7.725, 0.166, 16.819], [7.139, 4.315, 16.356], [3.822, 1.234, 22.26], [8.656, 6.514, 18.035], [3.273, 6.863, 17.991], [8.84, 9.23, 18.991], [2.073, 2.384, 22.687], [5.568, 7.631, 22.682], [0.904, 3.134, 12.25], [6.156, 2.113, 12.548], [7.316, 6.484, 22.249], [5.44, 4.333, 18.979], [7.313, 5.23, 20.664], [7.32, 4.812, 18.33], [9.069, 9.072, 21.156], [0.323, 1.233, 22.26], [0.997, 0.926, 17.48], [9.07, 3.919, 18.984], [8.958, 9.338, 14.687], [7.325, 2.705, 20.866], [9.064, 7.634, 22.681], [7.198, 8.219, 15.436], [6.363, 6.604, 17.314], [2.066, 9.072, 21.157], [3.816, 7.955, 20.87], [1.767, 5.025, 13.78], [5.69, 1.866, 15.275], [2.067, 5.192, 22.63], [9.072, 2.384, 22.687], [3.707, 4.41, 16.47], [0.317, 6.486, 22.254], [3.264, 5.815, 14.92], [3.58, 1.412, 17.02], [9.412, 8.544, 16.443], [5.337, 0.2, 14.006], [3.922, 10.314, 18.335], [6.986, 2.418, 18.062], [1.704, 2.46, 15.256], [4.064, 3.428, 13.558], [10.319, 3.822, 14.867], [1.412, 0.566, 11.481]]}, "notes_on_the_results": {"known_limit": "Where our DFT code holds a lanthanide's 4f shell in the core, it uses pslibrary's PAW files with an added f projector. That projector was set by agreement with VASP, so a repeat in VASP isn't wholly independent. "}, "run_times": ["melt and quench of 2 cells with the learned potential PET-MAD, 64 runs (154 atoms): 1,740 to 5,097 s each on 4 vCPUs (AMD EPYC, Intel Xeon).", "r²SCAN relaxation in our DFT code, 128 runs (154 atoms): 79 to 1,364 s each on 16 vCPUs (AMD EPYC, Intel Xeon).", "HSE06 single point in our DFT code, 4 runs (154 atoms): 399 to 471 s each on 16 vCPUs (AMD EPYC)."]}